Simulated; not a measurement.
{"formula": "Li2PO2N", "space_group": "Cmc2_1", "property": "electric field gradients and quadrupole couplings", "method": {"name": "r²SCAN", "program": "dft", "known_error": "In our tests on 74 crystals, 83 quadrupole couplings of various elements lay typically 10% from the measured ones, and within 25% four times in five, though small ones can be far off."}, "notes": ["The gradients are for atoms at rest. Vzz is the tensor's principal value of largest size. A coupling is the size of eQVzz/h, for the isotope's tabulated quadrupole moment Q (Stone, IAEA, INDC(NDS)-0833, 2021).", "The remaining notes are on the crystal's structure and ground state.", "The gap in r²SCAN is typically 20 to 30% too narrow, by our tests."], "caution": "Some of these results are doubtful; see the notes after them.", "structure": {"cell": {"a": 9.015, "b": 5.385, "c": 4.701}, "sites": [["Li", "8b", 0.1663, 0.1585, 0], ["P", "4a", 0, 0.3448, 0.4982], ["O", "8b", 0.1397, 0.1932, 0.4161], ["N", "4a", 0, 0.385, 0.8425]], "relaxed_in": "r²SCAN", "starting_structure": "a calculated one from the Materials Project"}, "values": {"sites": {"Li": {"Vzz_1e21_V_per_m2": -0.051, "asymmetry": 1.0, "isotope": "7Li", "quadrupole_coupling_size_MHz": 0.049, "highest_NQR_line_MHz": 0.028}, "P": {"Vzz_1e21_V_per_m2": -0.65, "asymmetry": 0.39}, "O": {"Vzz_1e21_V_per_m2": 8.58, "asymmetry": 0.03, "isotope": "17O", "quadrupole_coupling_size_MHz": 5.31, "highest_NQR_line_MHz": 1.59}, "N": {"Vzz_1e21_V_per_m2": 5.76, "asymmetry": 0.58, "Vzz_axis": "at 27° to its shortest bond (to P)", "isotope": "14N", "quadrupole_coupling_size_MHz": 2.85, "highest_NQR_line_MHz": 2.55}}}, "ground_state": {"method": "r²SCAN", "program": "dft", "energy_above_hull_meV_per_atom": 0, "magnetic_order": "none"}, "notes_on_the_results": {"notes": ["By Löwdin's projections, N's p orbital along the axis of Vzz holds 1.32 electrons, and the two across it 1.67 each on average. These counts move charge from anions to cations, so they compare only between sites with like neighbours, and to about 0.03 electron. They can explain a change of tens of percent in a gradient, but no smaller one.", "Where the asymmetry is near 1, Vzz's sign and axis say little."]}, "run_times": {"this_property": ["r²SCAN single point with electric field gradients (12 atoms, 336 k-points): 6 s on 4 vCPUs (AMD EPYC).", "r²SCAN single point (12 atoms, 336 k-points): 8 s on 4 vCPUs (AMD EPYC).", "Together these used 56 vCPU-seconds."]}}